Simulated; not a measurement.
{"formula": "CaGe2P2", "space_group": "P4_2mc", "property": "refractive index and optical absorption", "method": {"name": "r²SCAN by independent particles, moved to HSE06's gap, without excitons, local fields, phonons or spin–orbit coupling", "program": "dft", "known_error": "In our tests on 54 crystals with direct gaps over 1.2 eV, it missed the refractive index measured below the gap by 3% on average, while Abbe numbers were about a quarter too high, and absorption near the edge was often only half the measured."}, "caution": "Some of these results are doubtful; see the notes after them.", "structure": {"cell": {"a": 7.413, "c": 8.139}, "sites": [["Ca", "2a", 0, 0, 0], ["Ca", "2c", 0, 0.5, 0.0409], ["Ge", "4e", 0.165, 0.5, 0.6284], ["Ge", "4e", 0.3284, 0.5, 0.3721], ["P", "8f", 0.2263, 0.2361, 0.7673]], "relaxed_in": "r²SCAN", "starting_structure": "a guess, made by putting other elements into another crystal's structure, and relaxing or resizing it with learned potentials"}, "values": {"refractive_index_at_long_wavelengths": 3.32, "electronic_permittivity": 11.1, "refractive_index_at_589_nm": 4.12, "refractive_index_at_589_nm_by_polarisation": {"across c": 4.25, "along c": 3.83}, "birefringence_at_long_wavelengths": 0.315, "birefringence_at_589_nm": 0.422, "abbe_number": null, "onset_of_direct_absorption_at_1_per_μm_eV": 1.93, "onset_above_band_gap_eV": 1.12, "onset_of_direct_absorption_at_10_per_μm_eV": 2.31, "direct_absorption_at_589_nm_per_μm": 2.6, "efficiency_of_an_ideal_solar_cell_0.5_μm_thick_by_direct_absorption_percent": 8.7}, "ground_state": {"method": "r²SCAN", "program": "dft", "energy_above_hull_meV_per_atom": 94, "magnetic_order": "none"}, "notes_on_the_results": {"notes": ["Every transition is moved up by 0.38 eV, which makes the least direct gap 1.00 eV, as in HSE06. The band gap in HSE06 is 0.81 eV, and without phonons nothing is absorbed between the two.", "The transition across r²SCAN's least direct gap, at Γ, is forbidden or nearly so: its Kane energy 2|p|²/m is under 0.01 eV. The first transition at that point whose mean Kane energy is 1 eV or more lies 1.32 eV higher.", "Direct absorption that is under 1 per μm, but can still matter in a thick piece, begins at the least direct gap of 1.00 eV.", "Some polarisation reaches 1 per μm at 1.90 eV, and at 2.03 eV all of them do, a spread of 0.12 eV. By axis, it is first reached at 1.90 eV across c and 2.03 eV along c.", "Up to 8 eV, the mean ε₂, smoothed by 0.1 eV, has a peak of 18 at 4.4 eV.", "Light of 589 nm lies above the direct gap, so the index there is the real part of a complex one, which we haven't tested and which can change fast with the wavelength. The mean index rises by 0.6145 from 656 to 486 nm, for an Abbe number of 5.1, which doesn't count, since the crystal absorbs at or near those wavelengths.", "Sunlight (AM1.5G) offers 53.9 mA/cm² above the band gap of 0.81 eV, of which a film 500 nm thick on a mirror, with no reflection at its front, absorbs 19.0 by direct transitions. With only the radiative loss of a perfect absorber with that gap, a film's efficiency would be 8.7%.", "The onsets share the error of HSE06's gap. In our tests on 27 semiconductors to which it gave under 1 eV, HSE06 missed the measured gap by 0.2 eV on average.", "The remaining notes are on the crystal's structure and ground state.", "In r²SCAN, a gap as narrow as this crystal's is often half the real one, or less."]}, "run_times": {"this_property": ["HSE06 single point with band energies (20 atoms, 32 k-points, bands at 3 k-points): 42 s on 16 vCPUs (AMD EPYC).", "r²SCAN single point with independent-particle optics (20 atoms, 5×5×5 k-mesh, 200 bands, k·p interpolation between the k-points): 6.9 min on 4 vCPUs (Intel Xeon).", "r²SCAN single point with independent-particle optics (20 atoms, 5×5×5 k-mesh, 1 k-point for the optics, 49 empty bands): 2.7 min on 4 vCPUs (Intel Xeon).", "Together these used 50 vCPU-minutes."]}}